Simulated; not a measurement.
{"formula": "KNd2CuS4", "space_group": "Cmcm", "property": "surface energy and band edges", "of": {"face": "(1 0 0)", "termination": "KNd2CuS4, with KNd2CuS4 at 2.03 Å beneath it as cut"}, "method": {"name": "r²SCAN on a slab, with HSE06 for the band edges that are marked so", "program": "our DFT code", "known_error": "In our tests on ten faces, ionisation energies were on average 0.4 eV off in HSE06 and 0.8 in r²SCAN, and up to 1.1 and 1.7 too low (MgO), and seven faces' affinities 0.3 and 0.4 eV off on average, and up to 0.9 and 1.2; the surface energy is untested."}, "notes": ["The band edges leave out the 4f levels of Nd, which may really lie in the gap and set the ionisation energy or the affinity.", "The slab is bare and stoichiometric. A learned potential (PET-OMat) chose its cut and starting positions, from which r²SCAN relaxed it, with its middle held. A reconstruction may have been missed.", "The remaining notes are on the crystal's structure and ground state.", "Nd is calculated as trivalent, with its 4f electrons held in the core, so their moment and levels are left out. Its PAW file is pslibrary's, regenerated with an added f projector that was set by agreement with VASP.", "r²SCAN puts Cu's and Ag's filled d levels too high, so such a compound's gap is typically 0.6 to 1.1 eV too narrow, and can close."], "structure": {"cell": {"a": 4.067, "b": 13.876, "c": 14.003}, "sites": [["K", "4c", 0, 0.1068, 0.25], ["Nd", "8f", 0, 0.3652, 0.0622], ["Cu", "4c", 0, 0.8371, 0.25], ["S", "4a", 0, 0, 0], ["S", "4c", 0, 0.4294, 0.25], ["S", "8f", 0, 0.2634, 0.6159]], "relaxed_in": "r²SCAN", "starting_structure": "a measured one from the Crystallography Open Database", "slab": {"atoms": 144, "thickness_A": 18.3, "surface_cell": {"a": 13.88, "b": 14.0, "gamma": 90.0}}}, "values": {"surface_energy_J_per_m2": 0.82, "ionisation_energy_eV": 4.41, "electron_affinity_eV": 3.35, "ionisation_energy_hse06_eV": 5.01, "electron_affinity_hse06_eV": 3.22, "gap_at_face_eV": 1.06, "tensile_surface_stress_averaged_over_directions_N_per_m": 0.1, "outer_atoms_move_out_from_slab_middle_A": {"K": 0.0, "Nd": -0.23, "Cu": -0.47, "S": {"least": -0.14, "greatest": 0.23}}}, "ground_state": {"method": "r²SCAN", "program": "our DFT code", "energy_above_hull_meV_per_atom": 0, "magnetic_order_without_4f_moments": "none"}, "notes_on_the_results": {"notes": ["The cut breaks 8.2 Nd–S (2.81 to 2.90 Å), 6.2 K–S (3.19 to 3.30 Å) and 2.1 Cu–S (2.40 Å) bonds per nm², besides 4.1 Nd–Cu (3.35 Å) contacts, for the two new faces together."]}, "run_times": {"this_property": ["The learned potential PET-OMat, first guess at the structure, which DFT may not use (16 atoms): 10 s on 4 vCPUs (Intel Xeon).", "The learned potential PET-OMat, screening and relaxations of candidate slabs, 3 runs (at most 128 atoms): from 37 s (1 face) to 9.4 min (13 faces) on 16 vCPUs, summing to 12 min.", "Our DFT code, r²SCAN single point, 14 runs: from 20 s (32 atoms, 63 k-points) to 8.0 min (144 atoms, 6 k-points, cell with vacuum) on 16 vCPUs (Intel Xeon), summing to 25 min.", "Our DFT code, r²SCAN single point, 7 runs: from 37 s (16 atoms, 30 k-points) to 1.8 min (32 atoms, 8 k-points, cell with vacuum) on 4 vCPUs (Intel Xeon), summing to 6.7 min.", "Our DFT code, r²SCAN relaxation in a fixed cell, 10 runs (cell with vacuum): from 32 s (32 atoms, 8 k-points, 5 steps) to 6.0 min (144 atoms, 4 k-points, 7 steps) on 16 vCPUs, summing to 22 min.", "Our DFT code, r²SCAN single point with band energies, 5 runs (cell with vacuum): from 2.4 min (32 atoms, 28 k-points, bands at 32 k-points) to 10 min (144 atoms, 6 k-points, bands at 12 k-points) on 16 vCPUs (Intel Xeon), summing to 26 min.", "Our DFT code, r²SCAN single point with band energies, 2 runs (16 atoms, bands at 1 k-point): 25 s (24 k-points) and 34 s (40 k-points) on 4 vCPUs (Intel Xeon).", "Our DFT code, HSE06 single point, 2 runs: 1.7 min (16 atoms, 40 k-points) and 70 min (64 atoms, 2 k-points, cell with vacuum) on 32 vCPUs (Intel Xeon).", "Our DFT code, HSE06 single point, 3 runs (cell with vacuum): from 4.8 min (16 atoms, 16 k-points) to 48 min (32 atoms, 8 k-points) on 16 vCPUs (Intel Xeon), summing to 63 min.", "Together these used 79 vCPU-hours.", "These runs were for 5 cuts of its faces together."]}}